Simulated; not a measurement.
{"material": "WSiGeN₄ (N–Si–N–W–N–Ge–N from the bottom) on WSiGeN₄ (N–Ge–N–W–N–Si–N from the bottom), antiparallel", "series": ["One layer on WSiGeN₄ (N–Ge–N–W–N–Si–N from the bottom), antiparallel, on a common lattice: the upper layer changes", "WSiGeN₄ (N–Si–N–W–N–Ge–N from the bottom) on one layer, antiparallel, on a common lattice: the lower layer changes", "Bilayers of one compound, of MoSi₂N₄'s type, with a centre of inversion: the compound changes"], "method": "Plane-wave PAW DFT in VASP, with static nuclei and a dipole correction, for a free-standing stack. It's relaxed in r²SCAN+rVV10 at 550 eV and 15×15 k-points, and again in each of rev-vdW-DF2, optB86b-vdW and LDA, on that method's own lattice. The lattice is the lone layer's. HSE06-D3(BJ) gives single points on the r²SCAN+rVV10 structures, at 450 eV and 6×6 k-points. Levels are generalised Kohn–Sham ones, on the mesh and the lines of symmetry, or for HSE06 on its mesh and at the main method's edges and valleys. Spin–orbit coupling is left out unless it's named, and starts with spin were tried in r²SCAN+rVV10. Each layer's type of structure is assumed, and it may never have been made in that form. The whole upper layer is shifted along the cell's long diagonal, and at each shift only its mean place in the plane is held. Each stacking keeps its symmetry, which in the hollows is threefold. Barriers and stresses are read from a Fourier series through those energies and slopes. Real bilayers switch by moving their walls, so the barrier gives no coercive field. The FFT grids are set by hand, so that compared runs share them, and VASP warns wherever one is under its accurate size.", "definitions": "In the eclipsed stacking the facing anions lie over each other, and the hollow ones are a third and two thirds of the cell's long diagonal from it. A stacking's letters are its planes' sites from the bottom, with capitals for the anions and a space between layers. Two layers are parallel if the sites run the same way from the first plane of each to its second. The binding energy is against the layers alone on the same lattice, per area of one interface, and a spacing is between the facing planes of atoms.", "known_errors": ["Against measurements, r²SCAN+rVV10's mean absolute error, as a share of their mean, is 16% for the steps of BN's and four dichalcogenides' parallel stacks of 2 to 6 layers (chiefly Wang et al., arXiv:2108.07659, and Cao et al., arXiv:2407.20303; 14 values, mostly too low; 18% in changes between like cases, with 13 of 16 the right way; mark met); 2.8% for a BN bilayer's steps up to 1.7 GPa (arXiv:2609.30491; 5 values, mostly too high; 13% in changes between like cases, with 10 of 10 the right way; mark met); 6% for the splittings at K between the layers of WSe₂ (2 values; 36% in changes between like cases, with 1 of 1 the right way; mark met); 7% for bilayers' shear modes (10 values, mostly too low; 29% in changes between like cases, with 4 of 4 the right way; mark met); 6% for their breathing modes (7 values, mostly too low; 48% in changes between like cases, with 5 of 5 the right way; mark met); 51% for a shear wall's width in WS₂ (Weston et al., arXiv:1911.12664, who don't define it; 1 value, too high; mark missed); 0.3% for hexagonal layers' lattice constants, against their bulk crystals' (11 values, mostly too high; 2.2% in changes between like cases, with 53 of 53 the right way; mark met); 1.6% for the distances between layers' middles, against their bulk crystals' (13 values, mostly too high; 3.4% in changes between like cases, with 67 of 67 the right way; mark met). The marks are our own, and were set beforehand.", "Barriers and binding energies weren't checked against measurements. In an early sample of these bilayers, the bridge's energy differs from the RPA's by 6% (40 cases, and 30% at worst) in r²SCAN+rVV10, and by 77% (40 cases, mostly above, and 124% at worst) in HSE06-D3(BJ). Neither the RPA nor HSE06-D3(BJ) has its own spacings, on which that energy depends steeply.", "The LDA has no long-range dispersion. Its binding energies in an early sample of bilayers differ from r²SCAN+rVV10's by 34% (144 cases, mostly below, and 50% at worst).", "In an early sample, Quantum ESPRESSO differs from VASP by 7% (47 cases, mostly below, and at worst −9.9 against +1.9 mV) in the step, and 11% (56 cases, mostly below, and 18% at worst) in the bridge's energy. Each such percentage is the sum of the differences' sizes over the sum of the values'. A later case can differ by more than the sample's worst.", "A Janus layer's own step differs between the codes through Quantum ESPRESSO's potentials, which were made for PBE. In one MoSSe layer its step is 11% under VASP's with PseudoDojo's and 5% over with SG15's, while harder potentials move VASP's by under 2%.", "Band edges and gaps weren't checked against measurements. These methods' gaps, HSE06's included, are usually under a free layer's quasiparticle gap."], "layers_from_the_bottom": [{"layer": "WSiGeN₄ (N–Ge–N–W–N–Si–N from the bottom)", "structure": "of MoSi₂N₄'s type", "r²SCAN+rVV10": {"own_lattice_constant_A": 2.945, "strain_percent": 0.0, "size_of_its_own_step_V": 0.501}}, {"layer": "WSiGeN₄ (N–Si–N–W–N–Ge–N from the bottom)", "structure": "of MoSi₂N₄'s type", "r²SCAN+rVV10": {"own_lattice_constant_A": 2.945, "strain_percent": 0.0, "size_of_its_own_step_V": 0.501}}], "symmetry": "The pair has a centre of inversion at every shift, so no stacking has a dipole, and it isn't a sliding ferroelectric.", "lattice_constant_A": {"r²SCAN+rVV10": 2.945, "rev-vdW-DF2": 2.959, "optB86b-vdW": 2.957, "LDA": 2.932}, "binding_energy_in_the_lower_hollow_meV_per_A2": {"r²SCAN+rVV10": 30.69, "LDA": 14.1}, "stackings": {"first hollow": {"sites": "AbBcBbA BaAcAaB", "spacing_A": {"r²SCAN+rVV10": 2.855, "rev-vdW-DF2": 2.856, "optB86b-vdW": 2.849, "LDA": 2.797}, "upward_force_left_on_the_upper_layer_eV_per_A_per_cell": {"HSE06-D3(BJ)": -0.095}, "shear_mode_of_rigid_layers_per_cm": {"r²SCAN+rVV10": 21.8, "rev-vdW-DF2": 21.2, "optB86b-vdW": 21.3, "LDA": 22.7}, "breathing_mode_of_rigid_layers_per_cm": {"r²SCAN+rVV10": 29.0, "rev-vdW-DF2": 27.2, "optB86b-vdW": 27.4, "LDA": 25.9}, "gap_eV": {"r²SCAN+rVV10": 1.762, "rev-vdW-DF2": 1.629, "rev-vdW-DF2 with spin–orbit coupling": 1.602, "optB86b-vdW": 1.636, "LDA": 1.598, "HSE06": 2.173}, "valence_and_conduction_edges_against_the_vacuum_above_eV": {"r²SCAN+rVV10": [-5.511, -3.75], "rev-vdW-DF2": [-5.674, -4.045], "rev-vdW-DF2 with spin–orbit coupling": [-5.689, -4.086], "optB86b-vdW": [-5.631, -3.995], "LDA": [-5.631, -4.033], "HSE06": [-5.807, -3.634]}, "their_places": {"r²SCAN+rVV10": ["Γ, with 50% and 50% on the layers from the bottom", "K, with 50% and 50% on the layers from the bottom"], "rev-vdW-DF2 with spin–orbit coupling": ["Γ, with 50% and 50% on the layers from the bottom", "K, with 50% and 50% on the layers from the bottom"], "HSE06": ["Γ, with 50% and 50% on the layers from the bottom", "K, with 50% and 50% on the layers from the bottom"]}}, "second hollow": {"sites": "AbBcBbA CbBaBbC", "energy_over_the_first_hollow_meV_per_cell": {"r²SCAN+rVV10": 50.31, "rev-vdW-DF2": 49.08, "optB86b-vdW": 48.94, "LDA": 51.78, "HSE06-D3(BJ)": 75.12}, "spacing_A": {"r²SCAN+rVV10": 3.123, "rev-vdW-DF2": 3.135, "optB86b-vdW": 3.124, "LDA": 3.195}, "upward_force_left_on_the_upper_layer_eV_per_A_per_cell": {"HSE06-D3(BJ)": -0.06}, "shear_mode_of_rigid_layers_per_cm": {"r²SCAN+rVV10": 7.6, "rev-vdW-DF2": 7.0, "optB86b-vdW": 7.2, "LDA": 5.0}, "breathing_mode_of_rigid_layers_per_cm": {"r²SCAN+rVV10": 25.1, "rev-vdW-DF2": 23.8, "optB86b-vdW": 24.2, "LDA": 18.6}, "gap_eV": {"r²SCAN+rVV10": 1.778, "rev-vdW-DF2": 1.646, "rev-vdW-DF2 with spin–orbit coupling": 1.618, "optB86b-vdW": 1.653, "LDA": 1.621, "HSE06": 2.188}, "valence_and_conduction_edges_against_the_vacuum_above_eV": {"r²SCAN+rVV10": [-5.526, -3.748], "rev-vdW-DF2": [-5.691, -4.045], "rev-vdW-DF2 with spin–orbit coupling": [-5.705, -4.087], "optB86b-vdW": [-5.648, -3.995], "LDA": [-5.653, -4.032], "HSE06": [-5.82, -3.632]}, "their_places": {"r²SCAN+rVV10": ["Γ, with 50% and 50% on the layers from the bottom", "K, with 50% and 50% on the layers from the bottom"], "rev-vdW-DF2 with spin–orbit coupling": ["Γ, with 50% and 50% on the layers from the bottom", "K, with 50% and 50% on the layers from the bottom"], "HSE06": ["Γ, with 50% and 50% on the layers from the bottom", "K, with 50% and 50% on the layers from the bottom"]}}, "bridge": {"sites": "midway between the hollows", "energy_over_the_first_hollow_meV_per_cell": {"r²SCAN+rVV10": 41.27, "LDA": 41.92, "HSE06-D3(BJ)": 62.94}, "spacing_A": {"r²SCAN+rVV10": 3.093, "LDA": 3.109}, "upward_force_left_on_the_upper_layer_eV_per_A_per_cell": {"HSE06-D3(BJ)": -0.073}}, "eclipsed": {"sites": "AbBcBbA AcCbCcA", "energy_over_the_first_hollow_meV_per_cell": {"r²SCAN+rVV10": 93.38, "rev-vdW-DF2": 86.28, "optB86b-vdW": 87.81, "LDA": 74.95, "HSE06-D3(BJ)": 137.16}, "spacing_A": {"r²SCAN+rVV10": 3.522, "rev-vdW-DF2": 3.488, "optB86b-vdW": 3.476, "LDA": 3.635}, "upward_force_left_on_the_upper_layer_eV_per_A_per_cell": {"HSE06-D3(BJ)": -0.069}}}, "sliding_between_the_hollows": {"methods_agree_on_the_lower_hollow": "yes", "barrier_from_the_lower_hollow_meV_per_cell": {"r²SCAN+rVV10": 50.86, "LDA": 51.97}, "barrier_from_the_lower_hollow_meV_per_A2": {"r²SCAN+rVV10": 6.773, "LDA": 6.979}, "barrier_from_the_higher_hollow_meV_per_cell": {"r²SCAN+rVV10": 0.56, "LDA": 0.19}, "largest_shear_stress_out_of_the_lower_hollow_MPa": {"r²SCAN+rVV10": 1368.0, "rev-vdW-DF2": 1320.0, "optB86b-vdW": 1328.0, "LDA": 1449.0}}, "r²SCAN+rVV10_along_the_long_diagonal": {"shift_from_the_eclipsed_stacking_A": [0.0, 0.85, 1.7, 2.125, 2.55, 2.975, 3.4, 4.25], "energy_meV_per_cell": [93.38, 62.05, 0.0, 17.52, 41.27, 50.53, 50.31, 71.52], "spacing_A": [3.522, 3.218, 2.855, 2.944, 3.093, 3.142, 3.123, 3.29]}, "r²SCAN+rVV10_structure_in_the_first_hollow": {"cell_A": [[2.5501, -1.4723, 0.0], [2.5501, 1.4723, 0.0], [0.0, 0.0, 32.0]], "fractional_positions": {"N": "0.0000 0.0000 0.2318; 0.3333 0.3333 0.3091; 0.3333 0.3333 0.3865; 0.0000 0.0000 0.4554; 0.3333 0.3333 0.5446; 0.0000 0.0000 0.6135; 0.0000 0.0000 0.6909; 0.3333 0.3333 0.7682", "Ge": "0.3333 0.3333 0.2513; 0.0000 0.0000 0.7487", "W": "0.6667 0.6667 0.3478; 0.6667 0.6667 0.6522", "Si": "0.3333 0.3333 0.4408; 0.0000 0.0000 0.5592"}}, "run_times": ["r²SCAN+rVV10 relaxation in VASP, 6 runs (7 to 14 atoms): 170 to 1,676 s each on 16 vCPUs (AMD EPYC).", "r²SCAN+rVV10 relaxation in VASP, 6 runs (14 atoms): 702 to 1,787 s each on 32 vCPUs (AMD EPYC, Intel Xeon).", "r²SCAN+rVV10 single point and bands in VASP, 2 runs (14 atoms): 298 to 421 s each on 32 vCPUs (AMD EPYC).", "r²SCAN+rVV10 single points in VASP, 2 runs (14 atoms): 1,916 to 1,938 s each on 16 vCPUs (AMD EPYC, Intel Xeon).", "rev-vdW-DF2 relaxation in VASP, 2 runs (7 atoms): 233 to 334 s each on 8 vCPUs (AMD EPYC).", "rev-vdW-DF2 relaxation in VASP, 8 runs (14 atoms): 312 to 1,166 s each on 16 vCPUs (AMD EPYC, Intel Xeon).", "rev-vdW-DF2 single point and bands in VASP, 2 runs (14 atoms): 163 to 205 s each on 32 vCPUs (AMD EPYC).", "rev-vdW-DF2 single point and bands with spin–orbit coupling in VASP, 2 runs (14 atoms): 937 to 1,220 s each on 32 vCPUs (AMD EPYC).", "rev-vdW-DF2 single points in VASP, 2 runs (14 atoms): 732 to 825 s each on 16 vCPUs (AMD EPYC).", "optB86b-vdW relaxation in VASP, 2 runs (7 atoms): 151 to 427 s each on 8 vCPUs (AMD EPYC, Intel Xeon).", "optB86b-vdW relaxation in VASP, 8 runs (14 atoms): 335 to 982 s each on 16 vCPUs (AMD EPYC).", "optB86b-vdW single point and bands in VASP, 2 runs (14 atoms): 184 to 196 s each on 32 vCPUs (AMD EPYC).", "optB86b-vdW single points in VASP, 2 runs (14 atoms): 497 to 572 s each on 16 vCPUs (AMD EPYC, Intel Xeon).", "LDA relaxation in VASP, 2 runs (7 atoms): 128 to 341 s each on 8 vCPUs (AMD EPYC).", "LDA relaxation in VASP, 8 runs (14 atoms): 319 to 1,221 s each on 16 vCPUs (AMD EPYC, Intel Xeon).", "LDA single point and bands in VASP, 2 runs (14 atoms): 107 to 140 s each on 32 vCPUs (AMD EPYC, Intel Xeon).", "LDA single points in VASP, 2 runs (14 atoms): 776 to 797 s each on 16 vCPUs (AMD EPYC).", "HSE06-D3(BJ) single point in VASP, 4 runs (14 atoms): 628 to 1,251 s each on 32 vCPUs (Intel Xeon).", "r²SCAN+rVV10 single points with spin in VASP, 2 runs (14 atoms): 1,135 to 1,449 s each on 16 vCPUs (AMD EPYC).", "r²SCAN+rVV10 single points of the layers, together and alone, in VASP, 2 runs (14 atoms): 498 to 510 s each on 16 vCPUs (AMD EPYC)."]}